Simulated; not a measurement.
{"formula": "YInO3", "space_group": "P6_3cm", "property": "point defect", "of": {"defect": "Y on In's site"}, "method": {"name": "r²SCAN supercell at one k-point, searched from several starting structures in PBEsol, corrected for its size, and set against HSE06's band edges, with the energies of the states that are stable or nearly so from a larger supercell of 210 atoms", "program": "VASP 6.6.1, with our DFT code for the band edges and the permittivity, and pydefect 0.10.1 for the correction", "known_error": "This sort of defect wasn't checked systematically, but donors' levels deeper than 0.1 eV were 0.4 eV from measured ones on average, and anion vacancies' 0.6 eV; formation energies were 0.5 eV off for Schottky and Frenkel pairs, nearly all in halides, and a like calculation of neutral oxygen vacancies was 0.8 eV off; those tests had no larger supercell."}, "notes": ["Charges from +2 to −2 were calculated, in a supercell of 90 atoms whose images lie 10.9 Å apart. There, at one mean-value k-point, away from Γ, VASP relaxed 27 defect structures with PBEsol, and then, with r²SCAN, the best at each charge that the defect held. A relaxation stops, often at its first step in the second functional, once it is predicted to gain under 4 meV more in the first or 8 meV in the second, and that gain is counted. One that runs out of steps may have up to 50 meV left. The size correction (after Kumagai and Oba) uses a static permittivity of 12.5 to 12.7 by axis.", "O₂ is taken as no richer than at 1000 K and 1 bar, and all else is at 0 K.", "The remaining notes are on the crystal's structure and ground state.", "The gap in r²SCAN is typically 20 to 30% too narrow, by our tests."], "caution": "Some of these results are doubtful; see the notes after them.", "values": {"host_band_gap_eV": 3.57, "stable_charges": [0], "transition_levels": [], "formation_energy_with_fermi_level_at_valence_band_top_eV": {"0": 0.39}, "formation_energy_with_fermi_level_in_mid_gap_eV": 0.39, "growth_for_these_energies": {"favours_the_defect": "most", "chemical_potentials_from_elements_at_0_K_eV": {"Y": -5.05, "In": 0.0}, "in_equilibrium_with": ["solid In₂O₃ from the Materials Project", "solid Y₂O₃ from the Materials Project"]}}, "structure": {"cell": {"a": 6.288, "c": 12.27}, "sites": [["Y", "2a", 0, 0, 0], ["Y", "4b", "1/3", "2/3", 0.0356], ["In", "6c", 0.3334, 0, 0.2702], ["O", "2a", 0, 0, 0.3022], ["O", "4b", "1/3", "2/3", 0.2422], ["O", "6c", 0.3059, 0, 0.0991], ["O", "6c", 0.3622, 0, 0.4397]], "relaxed_in": "r²SCAN", "starting_structure": "a measured one from the Crystallography Open Database"}, "ground_state": {"method": "r²SCAN", "program": "our DFT code", "energy_above_hull_meV_per_atom": 4, "magnetic_order": "none"}, "notes_on_the_results": {"notes": ["Aligned by the mean electrostatic potential, HSE06's valence-band top lies 0.69 eV below r²SCAN's, and its conduction-band bottom 0.24 eV above r²SCAN's, whose gap is 2.64 eV with the supercell's settings. Unless it is said below, a deep level stays put while those edges move, so its depth changes by that edge's shift.", "With r²SCAN, VASP also relaxed the states that are stable or nearly so in a larger supercell, of 210 atoms whose images lie 13.8 Å apart, and corrected them likewise. That changed their energies by −0.02 eV at +1 with the hole trapped and 0.00 eV at 0. The results include those changes, while the structures, the relaxation that follows a capture and any other state's energy are the first cell's. Counting from the valence-band top, the first cell alone gave (+1/0) at 0.46 eV. Not all of that is settled.", "At a charge of 0, it has 5 O at 2.18 Å, where In had 5 O at 2.09 to 2.13 Å. At a charge of +1 the defect has the localised hole. 46% of its orbital is on one O, with 23% in all on two more O and 11% on one Y, up to 4.3 Å away. The first O's 4 bonds to Y, of 2.19 to 2.30 Å, lengthen by between 0.04 and 0.12 Å.", "At a charge of +2 it or the atoms near it can rearrange, but the best such structure that was found misses being stable by 0.34 eV where it comes nearest: it has 5 O at 2.07 to 2.23 Å, where In had 5 O at 2.09 to 2.13 Å, and lies 0.4 Å off the site, and one O atom has moved 1.2 Å off its site, and two O have formed a bond of 1.47 Å.", "These energies put the crystal 4 meV per atom above its competing phases of other formulas, which is within the functional's error, so it is taken as level with them, which narrows the chemical potentials' range or fixes them.", "The following capture's numbers are only for information, and aren't settled, since the energy of one of its two charges isn't. At a charge of +1 the defect can capture an electron from the conduction-band bottom, which frees 3.08 eV. The atoms then move, by 1.9 amu^½ Å in mass-weighted distance, and give 0.75 eV to phonons, so the emission peaks at 2.33 eV. Of that relaxation, 0.26 eV is the correction for the cell's size, mostly for the ions' polarisation beyond it. The motion and its forces are only those within the cell. By the forces that set off that motion, the phonons' mean energy is 51 meV, and so the Huang–Rhys factor is 15. That makes the band 0.46 eV wide at half its height in the cold, and 0.53 eV at 300 K. The two states' parabolas cross 1.8 eV up, which is the classical barrier to capture without light. Any error in HSE06's gap passes into these energies.", "A hole traps itself beside it by 0.49 eV, and in the perfect crystal by 0.37 eV, so the defect hardly binds it, and the energy and levels at a charge of +1 aren't counted.", "These numbers aren't settled, and are only for information. With the Fermi level at the valence-band top, the formation energy came out at 0.23 eV at a charge of +2 and −0.10 eV at +1. A localised carrier's energy is from an orbital of the distorted cell without it, and moves with its band edge from r²SCAN to HSE06. Counted from the valence-band top, the runs put the level (+1/0) at 0.49 eV.", "In GaN, two holes that spread as far over their neighbours as this one still came out about 0.2 eV too deep in the larger supercell. An electron that might trap itself beside it wasn't sought. Only the nearest neighbours are listed, so longer bonds may be left out. HSE06 often makes so wide a gap too narrow, by a few tenths of an eV or, in the widest, by over 2 eV, so levels may lie further from one edge or both than is given, and one just inside the true gap may be missed. The edges' error also passes into the formation energies of charged states, and of those with a shallow or localised carrier.", "The remaining notes are on the crystal's structure and ground state.", "Learned potentials relaxed some other structures of this formula and put them higher, and DFT didn't calculate them, so one may still be lower."]}, "run_times": {"this_property": ["Our DFT code, r²SCAN single point (30 atoms, 32 k-points): 22 s on 4 vCPUs (Intel Xeon 6975P-C).", "Our DFT code, HSE06 single point with band energies (30 atoms, 32 k-points, bands at 3 k-points): 97 s on 16 vCPUs (AMD EPYC).", "Our DFT code, r²SCAN single point with band energies (30 atoms, 75 k-points, bands at 4 k-points): 42 s on 4 vCPUs (Intel Xeon Platinum 8488C).", "Our DFT code, r²SCAN DFPT Γ-point phonons, permittivity and Born charges with their ground state (30 atoms, 75 k-points, further k-points of its own for the field's response): 14 min on 4 vCPUs (Intel Xeon Platinum 8375C).", "pydefect, finite-size charge corrections, 30 runs: 2 to 8 s each on 4 vCPUs, summing to 82 s.", "Its runs, timed or not, include those on the perfect crystal, and any on an element, but not those behind its hull of competing phases."]}}